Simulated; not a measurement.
{"formula": "Li6Si2O7", "space_group": "P-42_1m", "property": "electronic permittivity and Born charges", "method": {"name": "HSE06 perturbation theory, with the ions held, on the structure from r²SCAN", "program": "dft", "known_error": "In our tests of HSE06 on 19 crystals without moments, the electronic permittivity was typically 2% from the measured one, and at worst 35% too low."}, "notes": ["The indices and the reflectance, at normal incidence, hold well below the gap and above the vibrations, and the polarisability is by Clausius and Mossotti's relation. A single permittivity is a mean over directions, and the single index and the reflectance follow from the mean electronic permittivity. The principal indices are listed lowest first, and the birefringence is their spread.", "Tensors have x along a and y in the plane of a and b, and a Born tensor is that of the atom at its site's listed position, with a row for each direction of the field. An element's sites are numbered in the structure's order.", "The structure's stability wasn't tested in HSE06.", "The remaining notes are on the crystal's structure and ground state.", "The gap in r²SCAN is typically 20 to 30% too narrow, by our tests."], "values": {"electronic_permittivity": 2.52, "refractive_index": 1.59, "principal_refractive_indices": [1.585, 1.585, 1.591], "birefringence": 0.006, "reflectance_below_the_gap": 0.051, "electronic_polarisability_Å3_per_formula_unit": 11.5, "electronic_permittivity_tensor": [[2.51, 0, 0], [0, 2.51, 0], [0, 0, 2.53]], "born_charges_e": [{"site": "Li1", "mean": 1.09, "tensor": [[1.12, 0.09, 0.01], [0.09, 1.12, 0.01], [-0.02, -0.02, 1.03]]}, {"site": "Li2", "mean": 1.03, "tensor": [[1.0, -0.04, -0.01], [0.02, 1.04, 0.01], [-0.01, 0.06, 1.05]]}, {"site": "Si", "mean": 2.87, "tensor": [[2.89, 0.15, 0], [0.15, 2.89, 0], [0.11, 0.11, 2.84]]}, {"site": "O1", "mean": -1.83, "tensor": [[-1.97, 0.83, 0], [0.83, -1.97, 0], [0, 0, -1.55]]}, {"site": "O2", "mean": -1.68, "tensor": [[-1.45, 0.03, -0.04], [0.03, -1.45, -0.04], [-0.07, -0.07, -2.13]]}, {"site": "O3", "mean": -1.71, "tensor": [[-1.51, -0.1, 0.07], [-0.15, -2.09, 0.27], [0.05, 0.22, -1.53]]}]}, "structure": {"cell": {"a": 7.693, "c": 4.83}, "sites": [["Li", "4e", 0.1109, 0.6109, 0.1854], ["Li", "8f", 0.0827, 0.136, 0.2036], ["Si", "4e", 0.3558, 0.8558, 0.3212], ["O", "2c", 0, 0.5, 0.8157], ["O", "4e", 0.3692, 0.8692, 0.656], ["O", "8f", 0.0985, 0.1635, 0.7897]], "relaxed_in": "r²SCAN", "starting_structure": "a measured one from the Crystallography Open Database"}, "ground_state": {"method": "r²SCAN", "program": "dft", "energy_above_hull_meV_per_atom": 16, "magnetic_order": "none"}, "run_times": {"this_property": ["HSE06 single point (30 atoms, 8 k-points): 20 s on 16 vCPUs (AMD EPYC).", "HSE06 DFPT permittivity and Born charges with their ground state (30 atoms, 8 k-points, further k-points of its own for the field's response): 43 s on 16 vCPUs (AMD EPYC).", "Together these used 17 vCPU-minutes."]}}